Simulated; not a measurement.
{"formula": "BaReO4", "space_group": "I4_1/a", "property": "relaxed structure and formation energy", "method": {"name": "r²SCAN", "program": "our DFT code", "known_error": "On oxides and halides in our tests, it missed measured formation enthalpies by 0.07 eV per atom and volumes by 1% on average. Its competing phases and elements may have used any of our builds. Put on one zero, their energies agreed within 0.13 meV per atom in nine of ten, but about one magnetic run in fifty ended in another state."}, "notes": ["A learned potential took the relaxation's first steps, and DFT finished it. No distortion of lower symmetry was looked for, except any that an order of spins or orbitals brings, so the crystal may be unstable against one.", "The values with spin–orbit coupling rest on a further run, with no atom moved and the spins started along c. All the others leave it out. In our tests on six compounds, our DFT code and VASP differed by 0.01 eV per atom on average in the coupling's effect on the formation energy.", "The hull is built from a list of measured and predicted phases of these elements, in the same method. Most of those were relaxed by a learned potential and then loosely by DFT, which in a few left the potential's cell as it was.", "In our tests the cohesive energies of 22 transition metals missed by 0.4 eV per atom on average, and a compound carries its elements' errors in proportion.", "The formation energy is relative to bcc Ba, hcp Re and O₂ molecules.", "Our list of phases has no other structure of this formula, so none was compared.", "Its gap is called direct or indirect in the zone of the magnetic cell, which is twice as large as the crystal's primitive cell and folds its bands.", "The magnetic orders were compared without spin–orbit coupling, which is strong on Re, and can change which is lowest.", "r²SCAN can choose the wrong magnetic order, or give one to a crystal that really has none."], "caution": "Some of these results are doubtful; see the notes after them.", "values": {"formation_energy_eV_per_atom": -2.351, "energy_above_hull_meV_per_atom": 21, "cohesive_energy_eV_per_atom": 5.84, "band_gap_eV": 0.83, "gap_is_direct": false, "least_direct_gap_eV": 0.89, "density_g_per_cm3": 6.31, "volume_Å3_per_atom": 16.98, "magnetic_order": "antiferromagnetic", "kind_of_order_is_decided_in_this_method": true, "net_moment_μB_per_formula_unit": 0.0, "formation_energy_with_spin_orbit_eV_per_atom": -2.341, "band_gap_with_spin_orbit_eV": 0.82, "dimensions_of_bonding": 3, "is_polar": false, "nearest_neighbours_Å": {"Re–O": 1.78, "Ba–O": 2.74}, "neighbours": {"Ba": "8 O (4 at 2.74 and 4 at 2.79 Å) [BaO₈ triangular dodecahedron]", "Re": "4 O at 1.78 Å [ReO₄ tetrahedron, angles 103 to 123°]", "O": "1 Re at 1.78 Å and 2 Ba at 2.74 and 2.79 Å"}, "lowest_mixture_of_other_formulas": [{"formula": "Ba3Re2O9", "space_group": "R-3m", "share_of_atoms": 0.467, "formation_energy_eV_per_atom": -2.509, "structure_is_from": "the Materials Project"}, {"formula": "BaRe2O8", "space_group": "P31m", "share_of_atoms": 0.367, "formation_energy_eV_per_atom": -2.205, "structure_is_by_analogy": true}, {"formula": "BaReO3", "space_group": "C2/m", "share_of_atoms": 0.167, "formation_energy_eV_per_atom": -2.357, "structure_is_from": "our own calculations"}], "energy_above_that_mixture_meV_per_atom": 21}, "structure": {"origin_choice": 2, "cell": {"a": 5.698, "c": 12.553}, "sites": [["Ba", "4a", 0, 0.25, 0.125], ["Re", "4b", 0, 0.25, 0.625], ["O", "16f", 0.1198, 0.0031, 0.693]], "relaxed_in": "r²SCAN", "before_relaxation": {"source": "a calculated one, made by putting other elements into a structure from the Materials Project or the Crystallography Open Database and relaxing it with the learned potential PET-OMat", "space_group": "I4_1/a", "origin_choice": 2, "cell": {"a": 5.798, "c": 12.616}, "sites": [["Ba", "4a", 0, 0.25, 0.125], ["Re", "4b", 0, 0.25, 0.625], ["O", "16f", 0.1225, 0.0051, 0.6932]]}}, "notes_on_the_results": {"notes": ["Through its 8 O, Ba shares edges with 4 Ba, and corners with 8 Re. Through its 4 O, Re shares corners with 8 Ba.", "The relaxed crystal is itself among the listed phases, one from OQMD.", "Without a U, the gap in r²SCAN of a compound with moments on an open d shell can be several times too narrow."]}, "run_times": {"relaxation_and_ground_state": ["The learned potential PET-MAD, first guess at the structure, which DFT may not use (12 atoms): 15 s on 4 vCPUs (Intel Xeon).", "Our DFT code, r²SCAN single point, 6 runs (12 atoms): from 8 s (5×5×5 k-mesh, light settings) to 19 s (200 k-points, spin-polarised) on 4 vCPUs (Intel Xeon), summing to 80 s.", "Our DFT code, r²SCAN single point, 6 runs (spin-polarised): from 7 s (24 atoms, 64 k-points, light settings) to 44 s (24 atoms, 128 k-points) on 16 vCPUs (Intel Xeon), summing to 1.7 min.", "Our DFT code, r²SCAN relaxation (12 atoms, 5×5×5 k-mesh, spin-polarised, 7 steps): 14 s on 16 vCPUs (Intel Xeon).", "Our DFT code, r²SCAN single point with band energies, 3 runs (24 atoms, spin-polarised): from 18 s (32 k-points, bands at 15 k-points) to 56 s (128 k-points, bands at 193 k-points) on 16 vCPUs, summing to 1.9 min.", "Our DFT code, r²SCAN+SOC single point with band energies (24 atoms, 32 k-points, bands at 15 k-points): 49 s on 16 vCPUs (Intel Xeon).", "Together these used 80 vCPU-minutes."]}}